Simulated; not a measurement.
{"series": "GaN with 8 Ca on cation sites and 8 Hf on cation sites, in a cell of 48 formula units, as a film", "what_changes": "the strain", "about": "These values are gathered from the members' own records, and the series may have further members that aren't given here. A pair of members is compared in the methods that have both. The methods disagree on it if two put it in opposite orders, each by more than any stated margin, and it's otherwise too close to tell if one is within that margin. Signs are counted likewise. A percentage is null where the mean size is within the margin. Agreement between methods doesn't show that they're right.", "quantities": [{"quantity": "the wurtzite phase's gap, in eV", "methods_and_checks": ["DFT, from structures that the learned potential PET-MAD proposed. Each semilocal functional has its own relaxations, and any other method is a single point on those of r²SCAN+rVV10. A film is a bulk cell, strained from its own composition's stress-free wurtzite phase. The gap counts a defect's level. The nearest checks against measurements follow. The HSE06 gap, against AlScN, AlBN, AlYN and ZnMgO films: 12% off on 13 values (mark 10%); the changes are 39% off; 7 of 8 go the right way. This missed our marks."], "members": [{"member": "-2%", "r²SCAN+rVV10": 1.74, "r²SCAN": 1.74, "PBEsol": 1.34, "LDA": 1.5, "HSE06": 2.53}, {"member": "0%", "r²SCAN+rVV10": 1.67, "r²SCAN": 1.67, "PBEsol": 1.27, "LDA": 1.44, "HSE06": 2.46}, {"member": "2%", "r²SCAN+rVV10": 1.58, "r²SCAN": 1.58, "PBEsol": 1.19, "LDA": 1.35, "HSE06": 2.37}], "agreement": {"margin": 0.03, "all methods": {"on_each_member's_sign": {"agree": 3, "disagree": 0}, "on_each_pair's_order": {"agree": 3, "disagree": 0}}, "r²SCAN against r²SCAN+rVV10": {"on_each_member's_sign": {"agree": 3, "disagree": 0}, "on_each_pair's_order": {"agree": 3, "disagree": 0}, "mean_difference": 0.0, "mean_absolute_difference_as_percent_of_the_mean_size": 0.0, "mean_absolute_difference_in_changes_between_members_as_percent_of_their_mean_size": 0.0}, "PBEsol against r²SCAN+rVV10": {"on_each_member's_sign": {"agree": 3, "disagree": 0}, "on_each_pair's_order": {"agree": 3, "disagree": 0}, "mean_difference": -0.397, "mean_absolute_difference_as_percent_of_the_mean_size": 23.8, "mean_absolute_difference_in_changes_between_members_as_percent_of_their_mean_size": 6.2}, "LDA against r²SCAN+rVV10": {"on_each_member's_sign": {"agree": 3, "disagree": 0}, "on_each_pair's_order": {"agree": 3, "disagree": 0}, "mean_difference": -0.233, "mean_absolute_difference_as_percent_of_the_mean_size": 14.0, "mean_absolute_difference_in_changes_between_members_as_percent_of_their_mean_size": 6.3}, "HSE06 against r²SCAN+rVV10": {"on_each_member's_sign": {"agree": 3, "disagree": 0}, "on_each_pair's_order": {"agree": 3, "disagree": 0}, "mean_difference": 0.79, "mean_absolute_difference_as_percent_of_the_mean_size": 47.5, "mean_absolute_difference_in_changes_between_members_as_percent_of_their_mean_size": 0.0}}}, {"quantity": "the barrier to uniform reversal by the layered hexagonal structure, in meV per formula unit", "methods_and_checks": ["DFT, from structures that the learned potential PET-MAD proposed. Each semilocal functional has its own relaxations, and any other method is a single point on those of r²SCAN+rVV10. A film is a bulk cell, strained from its own composition's stress-free wurtzite phase. A barrier is its top over the starting state, so it leaves out the larger climb from any lower structure on the way. Barriers have no measured values. The nearest checks against measurements follow, for r²SCAN+rVV10. The steepest slope of a uniform reversal's energy against its polarisation, in stress-free cells, against alloy films' coercive fields: 4.0 times as large on 9 values (mark 50%). This missed our marks. In clamped AlScN it's 6 times. Films switch by nuclei and moving walls. That slope's relative changes, against those of coercive fields: the changes are 39% off; 12 of 14 go the right way. This met our marks."], "members": [{"member": "-2%", "r²SCAN+rVV10": 418.0, "r²SCAN": 408.6, "PBEsol": 395.0, "LDA": 412.7, "HSE06": 417.4}, {"member": "0%", "r²SCAN+rVV10": 338.3, "r²SCAN": 338.9, "PBEsol": 317.4, "LDA": 319.6, "HSE06": 349.1}, {"member": "2%", "r²SCAN+rVV10": 249.9, "r²SCAN": 256.7, "PBEsol": 231.2, "LDA": 235.5, "HSE06": 264.9}], "agreement": {"margin": 2.0, "all methods": {"on_each_member's_sign": {"agree": 3, "disagree": 0}, "on_each_pair's_order": {"agree": 3, "disagree": 0}}, "r²SCAN against r²SCAN+rVV10": {"on_each_member's_sign": {"agree": 3, "disagree": 0}, "on_each_pair's_order": {"agree": 3, "disagree": 0}, "mean_difference": -0.667, "mean_absolute_difference_as_percent_of_the_mean_size": 1.7, "mean_absolute_difference_in_changes_between_members_as_percent_of_their_mean_size": 9.6}, "PBEsol against r²SCAN+rVV10": {"on_each_member's_sign": {"agree": 3, "disagree": 0}, "on_each_pair's_order": {"agree": 3, "disagree": 0}, "mean_difference": -20.9, "mean_absolute_difference_as_percent_of_the_mean_size": 6.2, "mean_absolute_difference_in_changes_between_members_as_percent_of_their_mean_size": 2.6}, "LDA against r²SCAN+rVV10": {"on_each_member's_sign": {"agree": 3, "disagree": 0}, "on_each_pair's_order": {"agree": 3, "disagree": 0}, "mean_difference": -12.8, "mean_absolute_difference_as_percent_of_the_mean_size": 3.8, "mean_absolute_difference_in_changes_between_members_as_percent_of_their_mean_size": 8.0}, "HSE06 against r²SCAN+rVV10": {"on_each_member's_sign": {"agree": 3, "disagree": 0}, "on_each_pair's_order": {"agree": 3, "disagree": 0}, "mean_difference": 8.4, "mean_absolute_difference_as_percent_of_the_mean_size": 2.6, "mean_absolute_difference_in_changes_between_members_as_percent_of_their_mean_size": 9.3}}}, {"quantity": "the barrier on the lowest free path found, in meV per formula unit", "methods_and_checks": ["DFT, from structures that the learned potential PET-MAD proposed. Each semilocal functional has its own relaxations, and any other method is a single point on those of r²SCAN+rVV10. A film is a bulk cell, strained from its own composition's stress-free wurtzite phase. A barrier is its top over the starting state, so it leaves out the larger climb from any lower structure on the way. On a free path the rows of atoms needn't reverse in step, so its barrier depends on the cell's size. The main method is r²SCAN+rVV10. The other methods have only the saddle that is highest in the main one. Barriers have no measured values. The nearest checks against measurements follow, for r²SCAN+rVV10. The steepest slope of a uniform reversal's energy against its polarisation, in stress-free cells, against alloy films' coercive fields: 4.0 times as large on 9 values (mark 50%). This missed our marks. In clamped AlScN it's 6 times. Films switch by nuclei and moving walls. That slope's relative changes, against those of coercive fields: the changes are 39% off; 12 of 14 go the right way. This met our marks."]}, {"quantity": "the polarisation that reverses by the layered hexagonal structure, in μC/cm²", "methods_and_checks": ["DFT, from structures that the learned potential PET-MAD proposed. Each semilocal functional has its own relaxations, and any other method is a single point on those of r²SCAN+rVV10. A film is a bulk cell, strained from its own composition's stress-free wurtzite phase. The nearest checks against measurements follow, for r²SCAN+rVV10. The polarisation, against the remanent one of AlScN, AlBN, AlYN, AlGdN, GaScN and ZnMgO films: 7% off on 15 values (mark 10%); the changes are 37% off; 6 of 6 go the right way. This met our marks."], "members": [{"member": "-2%", "r²SCAN+rVV10": 124.3, "r²SCAN": 123.7, "PBEsol": 124.2, "LDA": 126.7}, {"member": "0%", "r²SCAN+rVV10": 114.3, "r²SCAN": 114.2, "PBEsol": 114.4, "LDA": 116.4}, {"member": "2%", "r²SCAN+rVV10": 104.1, "r²SCAN": 104.5, "PBEsol": 104.2, "LDA": 105.4}], "agreement": {"margin": 0.3, "all methods": {"on_each_member's_sign": {"agree": 3, "disagree": 0}, "on_each_pair's_order": {"agree": 3, "disagree": 0}}, "r²SCAN against r²SCAN+rVV10": {"on_each_member's_sign": {"agree": 3, "disagree": 0}, "on_each_pair's_order": {"agree": 3, "disagree": 0}, "mean_difference": -0.1, "mean_absolute_difference_as_percent_of_the_mean_size": 0.3, "mean_absolute_difference_in_changes_between_members_as_percent_of_their_mean_size": 5.0}, "PBEsol against r²SCAN+rVV10": {"on_each_member's_sign": {"agree": 3, "disagree": 0}, "on_each_pair's_order": {"agree": 3, "disagree": 0}, "mean_difference": 0.0333, "mean_absolute_difference_as_percent_of_the_mean_size": 0.1, "mean_absolute_difference_in_changes_between_members_as_percent_of_their_mean_size": 1.0}, "LDA against r²SCAN+rVV10": {"on_each_member's_sign": {"agree": 3, "disagree": 0}, "on_each_pair's_order": {"agree": 3, "disagree": 0}, "mean_difference": 1.93, "mean_absolute_difference_as_percent_of_the_mean_size": 1.7, "mean_absolute_difference_in_changes_between_members_as_percent_of_their_mean_size": 5.4}}}]}